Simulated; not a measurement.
{"formula": "Cs3TlMn2Cl8", "space_group": "P-3m1", "property": "magnetic ordering temperature, exchange couplings and magnons", "method": {"name": "r²SCAN+U+rVV10 (U = 1.7 eV on Mn) fit to collinear orders' energies, with a classical Monte Carlo", "program": "The DFT code and UppASD 6.0.2", "known_error": "On oxides and fluorides with a U it was mostly too low, and came within a quarter of the measured ordering temperature for 7 of 9 in our first test but only 1 of 11 in a second, where it gave 0.1 to 2 times the measured one, and it was far too high for a ferromagnetic iodide."}, "notes": ["These values belong to the calculated collinear order, which may well not be the real one, and another order would have others.", "The couplings are from the energies of collinear orders, with the relaxed crystal held. 11 runs were made, in cells of up to 28 atoms. The k-meshes have 9 to 18 points.", "The Curie–Weiss temperature is much rougher than an ordering temperature, and can have the wrong sign where couplings compete.", "With the same couplings, quantum spins S would have mean-field and Curie–Weiss temperatures (S + 1)/S times as large as these classical ones.", "With a U the couplings and magnons may still be too strong. Classical spins order too low, which can hide that in the temperature.", "The values leave out spin–orbit coupling.", "The remaining notes are on the crystal's structure and ground state.", "In our tests on five chlorides and bromides, the gap in r²SCAN with a U was up to 1.5 eV too narrow.", "With spin–orbit coupling a gap in r²SCAN+U+rVV10 is usually too narrow, so it needn't be nearer the real one than the gap without.", "r²SCAN+U+rVV10 can choose the wrong magnetic order, or give one to a crystal that really has none."], "caution": "Some of these results are doubtful; see the notes after them.", "values": {"neel_temperature_K": null}, "structure": {"cell": {"a": 7.476, "c": 9.855}, "sites": [["Cs", "1a", 0, 0, 0], ["Cs", "2d", "1/3", "2/3", 0.385], ["Tl", "1b", 0, 0, 0.5], ["Mn", "2d", "1/3", "2/3", 0.8179], ["Cl", "2d", "1/3", "2/3", 0.0516], ["Cl", "6i", 0.1706, 0.8294, 0.7077]], "relaxed_in": "r²SCAN+U+rVV10 (U = 1.7 eV on Mn)", "starting_structure": "a calculated one from the Alexandria database"}, "ground_state": {"method": "r²SCAN+U+rVV10", "program": "dft", "energy_above_hull_meV_per_atom": 81, "magnetic_order": "antiferromagnetic"}, "notes_on_the_results": {"notes": ["The fit is too poor for any of the figures below to be given as a value. Such a misfit comes from couplings of more than two spins, from orbitals that are filled differently in different orders, or from longer couplings than could be fitted.", "They are fitted to E = −Σ J e·e over pairs of unit vectors, so a positive J favours parallel spins. There are 4 couplings, out to 9.3 Å, which take in those of longer bonds. Of the couplings, 3 are too small to tell from none, and taken as none. The fit misses the energies by 0.44 meV per spin, where those energies span 1.6 meV per spin. The spins are Mn 5.0 μB, by the orders' net moments.", "The chief couplings in meV, each with the first atom's number of such neighbours and how their spins lie: Mn–Mn −0.38 (3 at 7.61 Å, opposed).", "All of one atom's couplings add up to: Mn +1.15 meV. In such a sum each counts as positive where it favours this order. In the model, parallel spins lie 1.1 meV per spin above this order, with the structure held.", "In the model this order is stable against every small turn, so no spiral, canting or other order lies lower.", "In a classical Monte Carlo (UppASD) it orders at 1.6 K, against 4.4 K in mean field. In one direction its order has next to no stiffness, since its layers or chains are hardly coupled or since couplings cancel, and a lone layer or chain of such spins never quite orders. So the Monte Carlo's figure is only an estimate: the temperature at which the order spreads across the finite sample that was simulated, or across one of its layers. Whether and where the real crystal orders would depend on its anisotropy and on quantum fluctuations, which are left out. The Curie–Weiss temperature is −4.4 K for these classical spins.", "Magnons, by UppASD's linear spin-wave theory without anisotropy: their band is 0.46 meV wide, and long waves travel at 0.21 km/s in the fastest direction. The long waves' speed in the slowest direction couldn't be settled."]}, "run_times": {"this_property": ["r²SCAN+U+rVV10 single point, 5 runs (spin-polarised): from 19 s (14 atoms, 18 k-points) to 33 s (28 atoms, 9 k-points) on 4 vCPUs (Intel Xeon), summing to 2.3 min.", "r²SCAN+U+rVV10 single point, 6 runs (28 atoms, 12 k-points, spin-polarised): 10 to 21 s each on 16 vCPUs (Intel Xeon), summing to 98 s.", "UppASD, classical Heisenberg Monte Carlo temperature scan with the model's ground state and spin waves (2 spins and 3 couplings per cell, supercells of some thousands of spins): 19 s on 16 vCPUs (Intel Xeon).", "Together these used 41 vCPU-minutes."]}}